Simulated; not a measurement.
{"formula": "Rb2BaInAs2", "space_group": "Pmc2_1", "property": "electric field gradients and quadrupole couplings", "method": {"name": "r²SCAN+rVV10", "program": "dft", "known_error": "In our tests on 74 crystals, 83 quadrupole couplings of various elements lay typically 10% from the measured ones, and within 25% four times in five, though small ones can be far off."}, "notes": ["The gradients are for atoms at rest. Vzz is the tensor's principal value of largest size. A coupling is the size of eQVzz/h, for the isotope's tabulated quadrupole moment Q (Stone, IAEA, INDC(NDS)-0833, 2021). A site's number counts its element's sites in the structure's order.", "Spin–orbit coupling is left out, which can move the gradients at and beside In. In our tests it moved some heavy elements' by next to nothing, and Bi's in Bi₂Se₃ by over half."], "caution": "Some of these results are doubtful; see the notes after them.", "values": {"sites": {"Rb1": {"Vzz_1e21_V_per_m2": -2.65, "asymmetry": 0.48, "isotope": "87Rb", "quadrupole_coupling_size_MHz": 8.54, "highest_NQR_line_MHz": 4.43}, "Rb2": {"Vzz_1e21_V_per_m2": -4.24, "asymmetry": 0.8, "isotope": "87Rb", "quadrupole_coupling_size_MHz": 13.7, "highest_NQR_line_MHz": 7.55}, "Ba": {"Vzz_1e21_V_per_m2": 15.0, "asymmetry": 0.2, "isotope": "137Ba", "quadrupole_coupling_size_MHz": 85.8, "highest_NQR_line_MHz": 43.2}, "In": {"Vzz_1e21_V_per_m2": -4.84, "asymmetry": 0.85, "isotope": "115In", "quadrupole_coupling_size_MHz": 90.4, "highest_NQR_line_MHz": 14.1}, "As1": {"Vzz_1e21_V_per_m2": -14.5, "asymmetry": 0.89, "Vzz_axis": "at 81° to its shortest bond (to In)", "isotope": "75As", "quadrupole_coupling_size_MHz": 109, "highest_NQR_line_MHz": 61.3}, "As2": {"Vzz_1e21_V_per_m2": 19.0, "asymmetry": 0.62, "Vzz_axis": "at 13° to its shortest bond (to In)", "isotope": "75As", "quadrupole_coupling_size_MHz": 143, "highest_NQR_line_MHz": 75.7}}}, "structure": {"cell": {"a": 4.624, "b": 9.53, "c": 9.212}, "sites": [["Rb", "2a", 0, 0.1796, 0], ["Rb", "2b", 0.5, 0.0834, 0.3217], ["Ba", "2a", 0, 0.456, 0.3961], ["In", "2b", 0.5, 0.3116, 0.7005], ["As", "2a", 0, 0.1712, 0.6113], ["As", "2b", 0.5, 0.4174, 0.1254]], "relaxed_in": "r²SCAN+rVV10", "starting_structure": "a calculated one from the Alexandria database"}, "ground_state": {"method": "r²SCAN+rVV10", "program": "dft", "energy_above_hull_meV_per_atom": 39, "magnetic_order": "none"}, "notes_on_the_results": {"notes": ["By Löwdin's projections, As1's p orbital along the axis of Vzz holds 1.56 electrons, and the two across it 1.29 each on average; As2's p orbital along the axis of Vzz holds 1.17 electrons, and the two across it 1.44 each on average. These counts move charge from anions to cations, so they compare only between sites with like neighbours, and to about 0.03 electron. In our tests such counts followed large changes of a gradient, but not always those of about 10%.", "At Rb1, Rb2, Ba and In, a coarser mesh of k-points may change the gradient by up to a quarter, or by 0.04 × 10²¹ V/m² where it is small.", "Where the asymmetry is near 1, Vzz's sign and axis say little."]}, "run_times": {"this_property": ["r²SCAN+rVV10 single point with electric field gradients, 2 runs (12 atoms): 25 s (224 k-points) and 49 s (450 k-points) on 16 vCPUs (Intel Xeon).", "r²SCAN+rVV10 single point (12 atoms, 224 k-points): 37 s on 16 vCPUs (Intel Xeon).", "Together these used 30 vCPU-minutes."]}}